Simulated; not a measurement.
{"formula": "TaSi2", "space_group": "P6_422", "property": "relaxed structure and ground state", "method": {"name": "optB88-vdW", "program": "VASP 6.6.1", "in_general": "The crystal is relaxed with density functional theory in VASP, a plane-wave PAW code, using optB88-vdW, a nonlocal van der Waals functional, with spin. DFT starts from a learned potential's guess (PET-MAD or PET-OMat) where that lies near the starting structure, and from the starting structure too where the guess goes far. A few collinear magnetic orders are tried wherever a moment survives, and the relaxation keeps the starting symmetry unless such an order lowers it. All this is at 0 K, for perfectly ordered crystals, without zero-point energy, spin–orbit coupling or a Hubbard U. VASP gives the energies, forces and stresses, and our own optimiser moves the atoms and the cell, with the stress corrected for the finite cutoff."}, "structure": {"cell": {"a": 4.829, "c": 6.601}, "sites": [["Ta", "3c", 0.5, 0, 0], ["Si", "6i", 0.1592, 0.3184, 0]], "relaxed_in": "optB88-vdW", "starting_structure": "a measured one from the Crystallography Open Database", "before_relaxation": {"space_group": "P6_422", "cell": {"a": 4.784, "c": 6.57}, "sites": [["Ta", "3c", 0.5, 0, 0], ["Si", "6i", 0.159, 0.318, 0]]}}, "values": {"volume_Å3_per_atom": 14.81, "density_g_per_cm3": 8.86, "formation_energy_eV_per_atom": -0.34, "band_gap_eV": 0.0, "magnetic_order": "none"}, "measured": ["Measured at an unlisted temperature: a = 4.784 Å and c = 6.570 Å (Materials Research Society Symposia Proceedings 646 N4.3.1, 2001; COD 1532207). The relaxed volume is 2.4% larger. In the measured cell, the relaxed fractional coordinates put every atom within 0.01 Å of its measured place."], "notes_on_the_results": {"notes": ["Relaxed TaSi₂: space group P6_422, 9 atoms in the primitive cell, 14.81 Å³ per atom, 8.86 g/cm³", "Neighbours: Ta has 10 Si (4 at 2.62, 4 at 2.76 and 2 at 2.85 Å) and 4 Ta at 3.27 Å. Si has 5 Si (2 at 2.57, 1 at 2.66 and 2 at 2.85 Å) and 5 Ta (2 at 2.62, 2 at 2.76 and 1 at 2.85 Å).", "Formation energy: −0.340 eV per atom, from bcc Ta (space group Im-3m) and Si (space group Fd-3m).", "Magnetism: no moments. No lower state came from starting with parallel spins.", "Band gap (optB88-vdW): none, so it is a metal. The density of states at the Fermi level, averaged over about 0.1 eV, is 0.37 per eV per atom."]}, "run_times": {"this_calculation": ["VASP, optB88-vdW single point, 4 runs (9 atoms): from 22 s (384 k-points) to 31 s (245 k-points, light settings) on 16 vCPUs (AMD EPYC), summing to 1.7 min.", "The learned potential PET-OMat, finite-difference Hessian to precondition DFT's relaxation (9 atoms): 11 s on 4 vCPUs (AMD EPYC).", "VASP, optB88-vdW relaxation (9 atoms, 245 k-points, 4 steps): 1.8 min on 16 vCPUs (AMD EPYC).", "VASP, optB88-vdW single point with band energies (9 atoms, 384 k-points, bands at 100 k-points): 59 s on 16 vCPUs (AMD EPYC).", "Together these used 72 vCPU-minutes."]}}